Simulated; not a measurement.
{"formula": "MoCrRh2", "space_group": "I4/mmm", "property": "orbital make-up of the electronic states", "method": {"name": "r²SCAN, with Löwdin's projections of the states", "program": "our DFT code", "known_error": "In our tests on 61 crystals, our DFT code and VASP agreed within 0.05 eV on a centre and 1 point on a share nine times in ten, but another choice of orbitals often changes a share by 10 to 60% of itself, and typically moves a centre by 0.1 eV, or by 0.3 for an early metal's d and 0.7 for a metal's p."}, "notes": ["Our DFT code projects the states on free atoms' orbitals, made orthogonal by Löwdin's method, and our own script averages over energy, so counts and shares are approximate.", "A shell's centre is the mean energy of the middle 80% of its filled states, over all its element's atoms, and its marks are the means around their 10% and 90% points. Its count includes its share of the bonds, so a formally empty shell has one too.", "Energies are from the Fermi level, and states are counted down to −12 eV, or −17 for Mo 4d and Cr 3d. A shell may have gaps between its marks, so its centre is a mean and needn't be a level. Weight in a distant band can pull a mark far out, and the centre too.", "Densities of states are of both spins, and are converged to about 5%, except beside narrow peaks and in dips. Those at the Fermi level are averaged over about 0.1 eV, so beside a steep edge they take in its tail.", "The rest of the states lies in shells that aren't named, such as most elements' outer s, or in no orbital, as between the atoms. Most metals' empty p shells aren't projected on, so their neighbours' counts and shares take in part of that weight.", "The remaining notes are on the crystal's structure and ground state.", "r²SCAN puts the magnetic metals Cr, Fe and Co too low in energy beside many of their compounds, so one that has been made can seem unstable, most of all where that element is among its competing phases.", "r²SCAN can give a metal moments that are too large, or that the real one lacks, and can choose the wrong order."], "structure": {"cell": {"a": 3.835, "c": 7.577}, "sites": [["Mo", "2a", 0, 0, 0], ["Cr", "2b", 0, 0, 0.5], ["Rh", "4d", 0, 0.5, 0.25]], "relaxed_in": "r²SCAN", "starting_structure": "a calculated one from the Alexandria database"}, "values": {"filled_shells": {"Mo 4d": {"electrons_per_atom": 5.1, "centre_eV": -2.83, "lower_mark_eV": -5.1, "upper_mark_eV": -0.6}, "Cr 3d": {"electrons_per_atom": 4.9, "centre_eV": -2.0, "lower_mark_eV": -4.6, "upper_mark_eV": -0.4}, "Rh 4d": {"electrons_per_atom": 8.2, "centre_eV": -3.13, "lower_mark_eV": -5.1, "upper_mark_eV": -1.0}}, "states_at_the_fermi_level_per_eV_per_atom": 0.88, "mean_states_per_eV_per_atom_in_ranges_from_the_fermi_level": {"−1.5 to 0 eV": 1.18, "−0.3 to 0 eV": 0.88, "0 to 0.3 eV": 0.74, "0 to 1.5 eV": 0.79}, "shares_at_the_fermi_level_percent": {"Cr 3d": 30, "Rh 4d": 29, "Mo 4d": 27, "the rest": 14}, "states_at_the_fermi_level_per_eV_per_atom_of_its_element": {"Mo 4d": 0.96, "Cr 3d": 1.07, "Rh 4d": 0.5}}, "ground_state": {"method": "r²SCAN", "program": "our DFT code", "energy_above_hull_meV_per_atom": 80, "magnetic_order": "antiferromagnetic"}, "notes_on_the_results": {"notes": ["Within 1.5 eV of the Fermi level the density of states, per eV and atom and averaged over about 0.1 eV, is highest (1.43) at −1.20 eV. Within 1.5 eV of the Fermi level it is lowest (0.64) at +1.05 eV."]}, "run_times": {"this_property": ["Our DFT code, r²SCAN single point with density of states (8 atoms, 405 k-points, 2,601-point k-mesh for the density of states, spin-polarised): 23 s on 16 vCPUs (Intel Xeon)."]}}